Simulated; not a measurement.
{"formula": "EuPd2Sb2", "space_group": "P4/nmm", "property": "surface energy and work function", "of": {"face": "(1 0 1)", "termination": "half a plane of Eu, with PdSb at 1.10 Å beneath it as cut"}, "method": {"name": "r²SCAN on a slab", "program": "dft", "known_error": "In our r²SCAN tests on four faces of Fe and Ni, work functions were 0.25 to 1.0 eV too low, and Fe's mean surface energy matched measurement; other magnets' are untested."}, "notes": ["The slab was started in the crystal's magnetic order, and no other was tried at the face.", "The surface stress is rough: in our test on one face of a metal, it went from 0.8 to 1.9 N/m with the mesh and the thickness.", "The moments are sizes, for each element's outermost atoms, however deep those lie. Each is within a sphere whose radius is about 0.4 of its atom's shortest bond, so a change in that bond at the face changes the value by that alone.", "The cut leaves half of one plane on each side, and a face that ends in a whole plane can have very different values.", "The cut breaks 18.5 Eu–Pd (3.47 to 3.56 Å), 11.1 Eu–Sb (3.49 to 3.62 Å), 7.4 Pd–Sb (2.69 Å) and 3.7 Pd–Pd (3.27 Å) bonds per nm², for the two new faces together.", "The slab is bare and stoichiometric. A learned potential (PET-OMat) chose its cut and starting positions, from which r²SCAN relaxed it. A reconstruction may have been missed, and no other thickness was tried.", "The values leave out spin–orbit coupling.", "The remaining notes are on the crystal's structure and ground state.", "r²SCAN can make the volume of a compound of divalent Eu 5% too small.", "r²SCAN puts europium's filled 4f states too high, which often closes a gap.", "r²SCAN can choose the wrong magnetic order in a metal."], "caution": "The crystal's structure or ground state is in some doubt; see the notes after the results.", "values": {"surface_energy_J_per_m2": 0.76, "work_function_eV": 3.44, "tensile_surface_stress_averaged_over_directions_N_per_m": 0.8, "outer_atoms_move_out_from_slab_middle_A": {"Eu": -0.47}, "moment_within_spheres_of_topmost_atoms_μB": {"Eu": 6.88}, "their_moment_within_spheres_in_the_crystal_μB": {"Eu": 6.85}}, "structure": {"origin_choice": 2, "cell": {"a": 4.627, "c": 10.717}, "sites": [["Eu", "2c", 0.25, 0.25, 0.2408], ["Pd", "2a", 0.75, 0.25, 0], ["Pd", "2c", 0.25, 0.25, 0.6288], ["Sb", "2b", 0.75, 0.25, 0.5], ["Sb", "2c", 0.25, 0.25, 0.872]], "relaxed_in": "r²SCAN", "starting_structure": "a calculated one from the Materials Project", "slab": {"atoms": 60, "thickness_A": 12.7, "surface_cell": {"a": 9.25, "b": 12.56, "gamma": 68.4}}}, "ground_state": {"method": "r²SCAN", "program": "dft", "energy_above_hull_meV_per_atom": 0, "magnetic_order": "antiferromagnetic"}, "notes_on_the_results": {"notes": ["Another cut of this face gives 0.79 J/m².", "The remaining notes are on the crystal's structure and ground state.", "Learned potentials relaxed some other structures of this formula and put them higher, and DFT didn't calculate them, so one may still be lower.", "Spin–orbit coupling takes the ground state's density of states at the Fermi level from 0.54 to 0.77 per eV per atom. So large a change may come from a sharp peak, and is then unreliable."]}, "run_times": {"this_property": ["The learned potential PET-OMat, first guess at the structure, which DFT may not use (20 atoms): 12 s on 4 vCPUs (AMD EPYC).", "The learned potential PET-OMat, screening and relaxations of candidate slabs, 4 runs (at most 96 atoms): from 62 s (1 face) to 4.7 min (8 faces) on 16 vCPUs (AMD EPYC), summing to 9.0 min.", "r²SCAN relaxation in a fixed cell, 4 runs (spin-polarised, cell with vacuum): from 86 s (20 atoms, 36 k-points, 4 steps) to 7.9 min (60 atoms, 12 k-points, 6 steps) on 16 vCPUs, summing to 22 min.", "r²SCAN single point, 7 runs (spin-polarised): from 2.2 min (20 atoms, 567 k-points) to 7.4 min (60 atoms, 30 k-points, cell with vacuum) on 16 vCPUs (Intel Xeon), summing to 33 min.", "Together these used 17 vCPU-hours.", "These runs were for 4 cuts of its faces together."]}}